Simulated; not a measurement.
{"formula": "MgGeP2", "space_group": "I-42d", "property": "point defect", "of": {"defect": "Ge vacancy"}, "method": {"name": "HSE06 supercell at one k-point, with the atoms held where r²SCAN left them after a search in PBEsol, and corrected for its size", "program": "VASP 6.6.1, with our DFT code for the band gap and the permittivities, and pydefect 0.10.1 for the correction", "known_error": "This sort of defect wasn't checked systematically, but donors' levels deeper than 0.1 eV were 0.3 eV from measured ones on average, and anion vacancies' 0.5 eV."}, "notes": ["Charges from +4 to −4 were calculated, in a supercell of 48 atoms whose images lie 10.5 Å apart. There, at one mean-value k-point, away from Γ, VASP relaxed 52 defect structures with PBEsol, and then, with r²SCAN, the best at each charge that the defect held. A relaxation stops, often at its first step in the second functional, once it is predicted to gain under 4 meV more in the first or 8 meV in the second, and that gain is counted. One that runs out of steps may have up to 50 meV left. The size correction (after Kumagai and Oba) uses a static permittivity of 10.4 to 11.0 by axis.", "VASP then ran HSE06 on six of the defect's structures and on the perfect cell, with the atoms held. Those are the states that were stable in r²SCAN or might become so, and the hybrid hasn't tested any other charge. The valence-band top is the perfect cell's highest level, moved by r²SCAN's step from its k-point to the true top, and the gap of 2.1 eV is HSE06's by our DFT code.", "The remaining notes are on the crystal's structure and ground state.", "The gap in r²SCAN is typically 20 to 30% too narrow, by our tests."], "caution": "Some of these results are doubtful; see the notes after them.", "values": {"host_band_gap_eV": 2.11, "stable_charges": [2, 1, 0, -2], "further_charges_may_be_stable": true, "transition_levels": [{"charges": "+2/+1", "above_valence_band_eV": 0.54, "below_conduction_band_eV": 1.57}, {"charges": "+1/0", "above_valence_band_eV": 0.62, "below_conduction_band_eV": 1.48}, {"charges": "0/-2", "above_valence_band_eV": 1.93, "below_conduction_band_eV": 0.18}]}, "structure": {"cell": {"a": 5.765, "c": 10.616}, "sites": [["Mg", "4a", 0, 0, 0], ["Ge", "4b", 0, 0, 0.5], ["P", "8d", 0.2804, 0.25, 0.125]], "relaxed_in": "r²SCAN", "starting_structure": "a calculated one from the Materials Project"}, "ground_state": {"method": "r²SCAN", "program": "our DFT code", "energy_above_hull_meV_per_atom": 4, "magnetic_order": "none"}, "notes_on_the_results": {"notes": ["As the Fermi level rises through the gap, the defect's charge goes from +2 to +1, then 0, then −2. (+2/+1) lies 0.54 eV above the valence-band top and 1.57 eV below the conduction-band bottom. (+1/0) lies 0.62 eV above the valence-band top and 1.48 eV below the conduction-band bottom. (0/−2) lies 1.93 eV above the valence-band top and 0.18 eV below the conduction-band bottom. It takes more than one electron at once (negative U), and there the charge −1 lies 0.22 eV higher.", "Counting from the valence-band top, the study from r²SCAN's energies, in the same gap, has (+2/+1) at 0.47 eV; (+1/0) at 0.60 eV; (0/−2) at 1.87 eV.", "At a charge of −2, one P atom nearby moves 1.8 Å towards the site, and then has 2 P at 2.20 to 2.23 Å and 1 Mg at 2.64 Å. At a charge of 0, one P atom nearby moves 2.3 Å, into the empty site, and then has 3 P at 2.21 to 2.25 Å. At a charge of +1, with one unpaired electron and 46% of the atoms' spin on one Ge, one P atom nearby moves 2.3 Å, into the empty site, and then has 3 P at 2.21 to 2.24 Å. At a charge of +2, one P atom nearby moves 2.3 Å, into the empty site, and then has 3 P at 2.21 to 2.24 Å.", "At a charge of −2 or above, the vacancy's holes can bond the anions around it in many ways. So further starting structures brought those anions together, or moved one towards the empty site. The most promising new structures, if any, were also relaxed in r²SCAN, and count where it finds them clearly lower. A still lower one isn't ruled out. That near the conduction-band bottom, and at so high a charge, (0/−2) may not lie in the gap at all, given the error of the correction for the cell's size. Not every starting structure settled in the search for a distortion that traps a hole at a charge of −2, so a lower state at a charge of −1 may have been missed.", "At a charge of 0, +1 and +2 it has in effect become P on Ge's site beside a vacancy of P. No barrier to that change was calculated, so a plain vacancy may persist, with other levels. Only the nearest neighbours are listed, so longer bonds may be left out.", "The study in r²SCAN has these doubts, which the hybrid hasn't tested. With the Fermi level at the conduction-band bottom, Mg on Ge's site and a distant vacancy of Mg together cost 1.7 eV less, so there this vacancy may turn into such a pair.", "The charge +1 is stable by only 0.04 eV, which is within this method's error, so it may not be stable at all."]}, "run_times": {"this_property": ["Our DFT code, r²SCAN single point (8 atoms, 75 k-points): 6 s on 4 vCPUs (AMD EPYC).", "Our DFT code, HSE06 single point with band energies (8 atoms, 75 k-points, bands at 2 k-points): 31 s on 16 vCPUs (AMD EPYC).", "Our DFT code, r²SCAN single point with band energies (8 atoms, 5×5×5 k-mesh, bands at 4 k-points): 6 s on 4 vCPUs (AMD EPYC).", "Our DFT code, r²SCAN DFPT Γ-point phonons, permittivity and Born charges with their ground state (8 atoms, 5×5×5 k-mesh, further k-points of its own for the field's response): 55 s on 4 vCPUs (AMD EPYC 9R45).", "pydefect, finite-size charge corrections, 59 runs: 1 to 3 s each on 4 vCPUs, summing to 2.0 min.", "Its runs, timed or not, include those on the perfect crystal, and the semilocal search for the defect's structures."]}}